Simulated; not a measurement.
{"material": "amorphous SiO₂/largely crystalline HfO₂ with an oxide layer of 50% P and 50% Yb, at 3.6×10¹⁴ cations/cm²", "family": "thinner and thicker dipole layers between amorphous silica and largely crystalline hafnia", "design": {"dopant": "P", "codopant": "Yb", "share": 50, "cations": 4}, "added_cations_1e14_per_cm2": {"P": 1.81, "Yb": 1.81}, "method": "Learned potentials made this structure. NEP89 quenched the two films, and PET-MAD relaxed them, and then, with every mass set to 25 u, melted the middle of the stack at 5000 K, held it at 3200 K for 4.5 ps, cooled it to 1400 K in 9 ps and then to 100 K, and relaxed it. r²SCAN in VASP at 420 eV (PAW, Γ point, dipole correction) then relaxed it for up to 12 steps, towards 0.12 eV/Å. Atoms tagged 0 stayed where the potentials put them, and those tagged 2 moved as one body. A threshold shift is the vacuum step of a blank, which is the same stack with a layer of HfO₂, less this stack's. The learned potential is poor for open 4f shells, so it melted Lu in place of Yb, and only the DFT relaxation tells the two apart. There Yb is trivalent, with its 4f electrons held in the core, so their levels are left out of the gap. In trials with P alone, at eight cations a cell, no chain of bonds joined the silica to the hafnia in 3 of 16 cells. The shift of such a cell is that of two separate faces with the oxide between them, and not of a bonded gate stack. Our DFT code has no PAW file of Eu, Gd or Yb with 4f in the core, so VASP calculated these cells. The undoped ones are our DFT code's. The blank's layer has as many cations as this one. What HSE06 adds to the blank is taken from a blank with eight. No cell was tested for whether bonds still join the silica to the hafnia.", "check_against_measurements": "At this dose the method failed its check. With La, Al and Y, mean shifts from the blank were 0.165 V off, where predicting no shift gives 0.166, though the three came out in the measured order. From the stack with no layer, which wasn't the check's zero, they were 0.05 V off. The measured values were interpolated or scaled from other doses, and the other elements and quantities are unchecked at this one. No measured shift was compared for P. No measured shift was compared for Yb.", "limits": "There is no silicon channel, gate metal or fixed charge, and the layer was put at the interface by hand. The potentials have no explicit long-range electrostatics. PET-MAD's energies favour large dipoles more than r²SCAN's do, so it probably exaggerates differences between layers. The slab's free faces can set its gap. The melt's height is fixed by an assumed volume for each oxide, which the added thickness mostly repeats.", "note": "This is one small glass. Its step scatters from glass to glass by 0.6 to 1.2 V, depending on the layer, so only the mean of many is a prediction. A state's shares are of its weight inside VASP's PAW spheres, and another division would give other shares.", "zero_of_the_shifts": "The blank only adds HfO₂ to HfO₂, which should shift nothing, yet its vacuum step lies 0.21 ± 0.05 V from that of the stack with no layer, for an unknown cause. So the zero of these shifts is unsure by about that much, and those from the blank were mostly more negative than the measured ones. This layer's mean shift is negative from the blank and positive from the stack with no layer, so the calculation doesn't show which way it moves a threshold.", "threshold_shift_of_all_cells_V": {"mean": -0.205, "standard_error": 0.078, "cells": 126, "mean_from_the_stack_with_no_layer": 0.014}, "r2SCAN": {"vacuum_step_hafnia_less_silica_eV": -0.757, "slab_gap_eV": 4.371, "highest_filled_state_shares": {"Si": 0.0, "O": 0.95, "Hf": 0.05, "P": 0.0, "Yb": 0.0}, "lowest_empty_state_shares": {"Si": 0.0, "O": 0.14, "Hf": 0.86, "P": 0.0, "Yb": 0.0}, "threshold_shift_V": -0.31, "largest_force_left_eV_per_angstrom": 0.399, "dopants": {"P": {"effective_coordination_number": 3.96, "oxygen_bond_angstrom": 1.525, "share_of_its_oxygens_on_Si": 0.5, "share_of_its_oxygens_on_Hf": 0.38}, "Yb": {"effective_coordination_number": 5.33, "oxygen_bond_angstrom": 2.165, "share_of_its_oxygens_on_Si": 0.18, "share_of_its_oxygens_on_Hf": 0.82}}, "Si_O_Si_bridges": 42, "oxygens_on_one_Si": 12, "O_O_bonds": 0}, "structure_from_the_learned_potentials": {"cell_angstrom": [10.5, 10.5, 28.0], "elements": "Si Si Si O O Si O Si O O O O O Si O Si O Si O O O Si O O Si O O O O O Si Si Si O Si Si O Si O O O O Si O Si O O O O O Si Si O O O Si Si O O O Si O O Si O O O O O O O O Hf O O O Hf O O O O O O O O O O O Hf Hf O O O O Hf O Hf Hf Hf Hf Hf O O O O Hf O Hf O Hf Hf O O O O Hf O O Hf O Hf Hf Hf O O Hf Hf O Hf Hf O O O O Hf O O O O O O O O O P O O Yb O O O O Yb O P O", "tags": "100000100111101010100010000011111100110000011010001111111110111101101000122212212212222111111221112121211212122211211122211221112212212111221221111111111111", "positions_angstrom": [[4.449, 8.86, 12.815], [4.351, 6.326, 8.841], [2.448, 8.462, 7.992], [2.838, 4.144, 6.152], [7.627, 9.33, 5.294], [5.653, 1.527, 7.741], [5.139, 0.823, 9.167], [7.677, 0.293, 5.988], [6.146, 0.677, 6.422], [10.065, 5.82, 12.794], [1.112, 7.751, 12.417], [3.852, 6.213, 10.361], [5.934, 7.604, 15.412], [7.079, 5.138, 6.094], [0.341, 0.075, 11.097], [1.261, 4.443, 6.401], [0.458, 2.683, 10.085], [0.442, 7.311, 6.342], [4.515, 9.653, 11.392], [1.574, 8.473, 6.608], [0.241, 3.421, 5.6], [9.214, 2.897, 5.917], [9.505, 0.812, 14.43], [8.537, 1.519, 5.258], [8.112, 7.9, 5.924], [5.745, 7.101, 8.682], [7.882, 7.853, 7.545], [10.353, 6.924, 7.793], [9.596, 3.466, 14.416], [0.948, 0.131, 8.657], [9.851, 7.138, 9.331], [0.507, 9.573, 9.815], [6.894, 8.308, 14.307], [0.3, 6.346, 10.452], [7.291, 6.694, 8.534], [4.309, 4.074, 6.83], [5.224, 1.644, 11.854], [9.628, 9.877, 15.141], [3.362, 9.729, 8.34], [4.557, 2.524, 7.142], [8.149, 4.062, 5.532], [8.451, 0.153, 7.406], [8.473, 1.536, 8.274], [9.659, 8.701, 9.722], [2.516, 0.623, 8.839], [7.405, 5.312, 7.686], [1.596, 8.382, 9.44], [3.285, 7.091, 7.906], [7.002, 2.208, 8.344], [9.685, 7.836, 5.49], [4.565, 0.672, 10.743], [9.973, 2.142, 13.649], [8.37, 6.537, 9.712], [4.362, 4.471, 12.274], [9.416, 2.065, 12.136], [10.088, 1.515, 10.787], [1.641, 8.219, 13.97], [8.899, 1.166, 9.766], [0.451, 9.145, 14.555], [4.376, 4.826, 8.265], [3.261, 4.958, 11.204], [7.271, 6.913, 13.504], [2.669, 3.912, 10.142], [1.581, 3.306, 9.101], [0.984, 4.418, 8.021], [2.314, 2.126, 8.228], [2.966, 0.883, 10.38], [9.368, 2.627, 7.514], [8.265, 9.027, 14.821], [7.318, 6.586, 5.36], [1.026, 5.926, 5.764], [5.529, 4.662, 5.904], [3.48, 9.916, 18.728], [3.808, 6.394, 20.92], [6.296, 1.148, 22.679], [3.808, 9.894, 20.922], [8.827, 9.834, 18.547], [6.338, 6.394, 20.722], [1.091, 6.39, 20.743], [4.169, 2.706, 17.102], [6.295, 4.645, 22.676], [3.496, 1.14, 22.74], [6.829, 6.086, 17.709], [8.735, 8.142, 22.742], [1.05, 4.641, 22.699], [6.295, 8.15, 22.672], [9.065, 2.887, 20.928], [9.873, 1.143, 19.098], [5.727, 7.9, 17.387], [5.476, 5.742, 13.519], [9.42, 2.708, 17.057], [9.138, 4.686, 19.027], [5.873, 9.32, 13.533], [6.337, 9.901, 20.718], [2.347, 6.391, 22.323], [7.619, 8.483, 17.726], [0.964, 5.402, 16.047], [8.358, 2.779, 18.648], [10.183, 1.139, 21.222], [2.933, 6.652, 18.798], [7.588, 9.892, 22.307], [4.13, 6.568, 17.202], [1.092, 9.892, 20.742], [6.059, 1.686, 15.167], [4.006, 4.639, 19.068], [2.347, 2.89, 22.322], [9.486, 5.917, 16.205], [10.18, 4.639, 21.225], [1.374, 5.976, 17.793], [7.588, 6.392, 22.31], [2.347, 9.891, 22.323], [9.064, 9.89, 20.926], [1.673, 6.875, 14.881], [4.622, 1.22, 19.131], [6.34, 2.89, 20.72], [3.11, 2.773, 18.77], [1.121, 2.17, 13.408], [2.207, 8.46, 18.541], [7.588, 2.888, 22.309], [3.495, 8.141, 22.739], [4.926, 4.644, 21.203], [5.746, 1.381, 17.139], [8.757, 6.425, 18.122], [1.092, 2.885, 20.74], [3.811, 2.892, 20.924], [0.545, 1.636, 17.361], [5.409, 2.684, 13.615], [4.493, 7.262, 12.709], [4.925, 8.145, 21.201], [4.928, 1.144, 21.203], [4.862, 9.893, 17.2], [1.051, 8.143, 22.7], [8.734, 4.638, 22.74], [4.677, 8.129, 19.163], [10.181, 8.142, 21.225], [7.42, 0.799, 18.232], [2.132, 0.899, 18.479], [3.492, 2.2, 14.07], [1.052, 1.143, 22.7], [8.738, 1.138, 22.741], [6.674, 3.188, 17.692], [9.065, 6.391, 20.93], [3.494, 4.643, 22.738], [3.014, 9.067, 13.667], [0.686, 6.333, 11.952], [9.709, 8.036, 19.073], [1.68, 1.436, 15.663], [5.212, 4.665, 17.124], [1.477, 3.328, 17.77], [9.844, 10.164, 16.756], [1.927, 3.89, 15.065], [1.931, 5.436, 12.08], [8.581, 5.207, 14.158], [6.854, 4.203, 13.294], [2.105, 2.443, 14.595], [4.969, 4.58, 14.988]]}, "structure_after_r2SCAN": {"cell_angstrom": [10.5, 10.5, 28.0], "elements": "Si Si Si O O Si O Si O O O O O Si O Si O Si O O O Si O O Si O O O O O Si Si Si O Si Si O Si O O O O Si O Si O O O O O Si Si O O O Si Si O O O Si O O Si O O O O O O O O Hf O O O Hf O O O O O O O O O O O Hf Hf O O O O Hf O Hf Hf Hf Hf Hf O O O O Hf O Hf O Hf Hf O O O O Hf O O Hf O Hf Hf Hf O O Hf Hf O Hf Hf O O O O Hf O O O O O O O O O P O O Yb O O O O Yb O P O", "tags": "100000100111101010100010000011111100110000011010001111111110111101101000122212212212222111111221112121211212122211211122211221112212212111221221111111111111", "positions_angstrom": [[4.452, 8.838, 12.713], [4.351, 6.326, 8.841], [2.448, 8.462, 7.992], [2.838, 4.144, 6.152], [7.627, 9.33, 5.294], [5.653, 1.527, 7.741], [5.148, 0.78, 9.116], [7.677, 0.293, 5.988], [6.146, 0.677, 6.422], [10.099, 5.876, 12.708], [1.209, 7.729, 12.252], [3.8, 6.206, 10.332], [6.034, 7.432, 15.108], [7.079, 5.138, 6.094], [0.335, 0.089, 11.098], [1.261, 4.443, 6.401], [0.451, 2.68, 10.049], [0.442, 7.311, 6.342], [4.484, 9.643, 11.302], [1.574, 8.473, 6.608], [0.241, 3.421, 5.6], [9.214, 2.897, 5.917], [9.565, 0.878, 14.322], [8.537, 1.519, 5.258], [8.112, 7.9, 5.924], [5.745, 7.101, 8.682], [7.882, 7.853, 7.545], [10.353, 6.924, 7.793], [9.819, 3.589, 14.316], [0.926, 0.119, 8.653], [9.855, 7.116, 9.327], [0.506, 9.568, 9.83], [6.96, 8.278, 14.042], [0.35, 6.29, 10.368], [7.291, 6.694, 8.534], [4.309, 4.074, 6.83], [5.285, 1.647, 11.726], [9.654, 9.882, 14.924], [3.362, 9.729, 8.34], [4.557, 2.524, 7.142], [8.149, 4.062, 5.532], [8.451, 0.153, 7.406], [8.473, 1.536, 8.274], [9.674, 8.67, 9.764], [2.497, 0.616, 8.813], [7.405, 5.312, 7.686], [1.604, 8.391, 9.439], [3.285, 7.091, 7.906], [7.002, 2.208, 8.344], [9.685, 7.836, 5.49], [4.568, 0.662, 10.68], [10.056, 2.21, 13.551], [8.375, 6.519, 9.704], [4.425, 4.452, 12.169], [9.391, 2.14, 12.082], [10.082, 1.526, 10.769], [1.661, 8.184, 13.835], [8.899, 1.148, 9.755], [0.456, 9.141, 14.32], [4.376, 4.826, 8.265], [3.273, 4.916, 11.156], [7.353, 6.931, 13.184], [2.697, 3.858, 10.1], [1.582, 3.287, 9.076], [0.984, 4.418, 8.021], [2.284, 2.106, 8.174], [2.97, 0.912, 10.338], [9.368, 2.627, 7.514], [8.287, 9.049, 14.581], [7.318, 6.586, 5.36], [1.026, 5.926, 5.764], [5.529, 4.662, 5.904], [3.522, 9.827, 18.404], [3.838, 6.311, 20.588], [6.325, 1.065, 22.348], [3.838, 9.81, 20.59], [8.822, 9.755, 18.29], [6.368, 6.311, 20.391], [1.121, 6.307, 20.412], [4.198, 2.623, 16.828], [6.324, 4.562, 22.345], [3.526, 1.057, 22.408], [6.833, 6.02, 17.431], [8.765, 8.059, 22.411], [1.08, 4.558, 22.368], [6.325, 8.067, 22.341], [9.095, 2.804, 20.596], [9.896, 1.053, 18.808], [5.751, 7.826, 17.086], [5.536, 5.757, 13.394], [9.455, 2.606, 16.792], [9.147, 4.602, 18.731], [5.888, 9.31, 13.393], [6.367, 9.818, 20.387], [2.377, 6.308, 21.991], [7.634, 8.411, 17.441], [0.935, 5.264, 15.791], [8.385, 2.693, 18.362], [10.212, 1.056, 20.891], [2.965, 6.563, 18.48], [7.618, 9.809, 21.976], [4.17, 6.501, 16.898], [1.122, 9.809, 20.41], [6.136, 1.65, 14.947], [4.015, 4.557, 18.768], [2.377, 2.806, 21.991], [9.48, 5.889, 16.007], [10.21, 4.556, 20.894], [1.43, 5.848, 17.495], [7.618, 6.309, 21.978], [2.377, 9.808, 21.992], [9.094, 9.807, 20.594], [1.63, 6.818, 14.709], [4.654, 1.12, 18.82], [6.37, 2.807, 20.388], [3.127, 2.678, 18.473], [1.183, 2.166, 13.205], [2.264, 8.366, 18.23], [7.618, 2.805, 21.977], [3.525, 8.058, 22.407], [4.956, 4.56, 20.872], [5.784, 1.313, 16.869], [8.739, 6.363, 17.888], [1.122, 2.802, 20.409], [3.84, 2.809, 20.592], [0.572, 1.53, 17.102], [5.472, 2.704, 13.46], [4.522, 7.241, 12.587], [4.955, 8.062, 20.87], [4.958, 1.06, 20.871], [4.91, 9.805, 16.884], [1.081, 8.06, 22.368], [8.764, 4.555, 22.409], [4.73, 8.061, 18.846], [10.211, 8.058, 20.893], [7.445, 0.725, 17.95], [2.172, 0.806, 18.19], [3.565, 2.131, 13.836], [1.082, 1.06, 22.368], [8.768, 1.055, 22.41], [6.706, 3.107, 17.423], [9.095, 6.308, 20.599], [3.524, 4.56, 22.406], [3.047, 9.024, 13.602], [0.739, 6.309, 11.86], [9.722, 7.972, 18.781], [1.741, 1.391, 15.426], [5.239, 4.582, 16.89], [1.489, 3.223, 17.504], [9.872, 10.098, 16.537], [2.062, 3.845, 14.856], [1.936, 5.366, 12.027], [8.598, 5.232, 14.013], [6.922, 4.229, 13.161], [2.197, 2.401, 14.379], [5.012, 4.494, 14.777]]}, "run_times": ["melt and quench of 2 cells with the learned potential PET-MAD, 64 runs (156 atoms): 1,892 to 5,159 s each on 4 vCPUs (AMD EPYC, Intel Xeon).", "r²SCAN relaxation in VASP, 128 runs (156 atoms): 728 to 9,802 s each on 16 vCPUs (AMD EPYC, Intel Xeon).", "HSE06 single point in VASP, 4 runs (156 atoms): 1,035 to 1,265 s each on 16 vCPUs (AMD EPYC, Intel Xeon)."]}